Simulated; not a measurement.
{"formula": "La2PdO4", "space_group": "Cmce", "property": "effective masses", "method": {"name": "r²SCAN without spin–orbit coupling or phonons, as the bare bands' conductivity masses, averaged over each edge's carriers at 300 K", "program": "The DFT code and BoltzTraP2 26.3.1"}, "notes": ["A carrier's mass is the harmonic mean over directions.", "The distance to the next band is the least at one k-point, among the states within 0.1 eV of the edge.", "Values are capped at 50 mₑ. A heavier mass is only rough, and the interpolation's noise can make it far too light.", "Coordinates of k are in the reciprocal axes of the conventional cell."], "caution": "Some of these results are doubtful; see the notes after them.", "values": {"electron_mass_mₑ": 2.0, "electron_masses_by_direction_mₑ": {"along b": 1.3, "along c": 1.3, "along a": "over 50"}, "electron_density_of_states_mass_mₑ": 4.6, "effective_density_of_conduction_states_at_300_K_per_cm3": 2.5e+20, "conduction_bottom_at": "near k = (0.56, 0, 0)", "distance_to_the_next_conduction_band_eV": 2.87, "hole_mass_mₑ": 2.2, "hole_masses_by_direction_mₑ": {"along c": 1.4, "along b": 1.5, "along a": "over 50"}, "hole_density_of_states_mass_mₑ": 15, "effective_density_of_valence_states_at_300_K_per_cm3": 1.5e+21, "valence_top_at": "near k = (0.01, 0.59, 0.43)", "distance_to_the_next_valence_band_eV": 0.0}, "structure": {"cell": {"a": 12.873, "b": 5.731, "c": 5.729}, "sites": [["La", "8d", 0.3472, 0, 0], ["Pd", "4a", 0, 0, 0], ["O", "8e", 0.25, 0.2426, 0.25], ["O", "8f", 0, 0.2038, 0.7038]], "relaxed_in": "r²SCAN", "starting_structure": "a calculated one from the Alexandria database"}, "ground_state": {"method": "r²SCAN", "program": "dft", "energy_above_hull_meV_per_atom": 24, "magnetic_order": "none"}, "notes_on_the_results": {"notes": ["Electrons, whose edge lies at a point near k = (0.56, 0, 0): 1.32 mₑ along b, 1.32 along c and 170 along a, with a harmonic mean of 1.97. Their density-of-states mass, with all bands and valleys, is 4.64 mₑ. At the edge's own wavevector, the next band lies 2.88 eV higher. Among the states within 0.1 eV of the edge, that vertical distance falls to about 2.87 eV.", "Holes, whose edge lies at a point near k = (0.01, 0.59, 0.43): 1.43 mₑ along c, 1.49 along b and 64 along a, with a harmonic mean of 2.17. Their density-of-states mass, with all bands and valleys, is 15.5 mₑ. At the edge's own wavevector, the next band lies 0.07 eV lower. Among the states within 0.1 eV of the edge, that vertical distance falls to zero.", "HSE06 puts the conduction bottom at zone-boundary point k = (1, 0, 0), so the electrons' masses may differ from these.", "With spin–orbit coupling the valence top is at Γ, so the holes' masses may differ from these.", "The gap of these bands, 0.37 eV, is well under HSE06's with spin–orbit coupling, 1.34, so their edges may be other states than the real ones, or have other shapes.", "The remaining notes are on the crystal's structure and ground state.", "In r²SCAN, a gap as narrow as this crystal's is often half the real one, or less."], "on_the_method": {"known_error": "These bands' gap is far from HSE06's, which our tests don't cover, and a light band's mass can then be off by a factor of two or more."}}, "run_times": {"this_property": ["r²SCAN single point with band energies, 6 runs (14 atoms, 120 k-points): from 8 s (bands at 58 k-points) to 25 s (bands at 320 k-points) on 16 vCPUs, summing to 90 s.", "r²SCAN single point with band energies (14 atoms, 120 k-points, bands at 2 k-points): 11 s on 4 vCPUs (AMD EPYC).", "BoltzTraP2, band interpolation and Boltzmann transport (14 atoms, 5 bands, 820 irreducible k-points): 32 s on 4 vCPUs (AMD EPYC).", "Together these used 27 vCPU-minutes."]}}